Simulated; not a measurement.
{"formula": "Mg2Ir2Zn3", "space_group": "C2/m", "property": "plasma frequency and Fermi velocity", "method": {"name": "r²SCAN", "program": "The DFT code and BoltzTraP2 26.3.1", "known_error": "In our tests on 28 metals, its plasma frequencies missed the measured ones by 13% in the median and were mostly too high, most of all in the magnets Fe and FeSn, at 1.7 and 2.6 times the measured."}, "notes": ["BoltzTraP2 interpolated the bands from 514 irreducible k-points. The sums over the Fermi surface are at 300 K, without spin–orbit coupling. The plasma frequency is Drude's, unscreened. All electrons are taken to have one mean free path λ, which isn't calculated. Correlations that make electrons heavier are left out."], "structure": {"cell": {"a": 8.804, "b": 4.098, "c": 6.688, "beta": 111.63}, "sites": [["Mg", "4i", 0.3625, 0, 0.2208], ["Ir", "4i", 0.3456, 0, 0.8072], ["Zn", "2a", 0, 0, 0], ["Zn", "4i", 0.1337, 0, 0.4298]], "relaxed_in": "r²SCAN", "starting_structure": "a calculated one from the Alexandria database"}, "values": {"plasma_frequency_eV": 4.91, "rms_fermi_velocity_1e5_m_per_s": 7.5, "resistivity_times_mean_free_path_1e-16_ohm_m2": 16.3, "lowest_plasma_frequency_eV": 3.91, "highest_plasma_frequency_eV": 5.98, "resistivity_times_mean_free_path_along_best_axis_1e-16_ohm_m2": 11.5, "resistivity_times_mean_free_path_along_worst_axis_1e-16_ohm_m2": 24.7}, "ground_state": {"method": "r²SCAN", "program": "dft", "energy_above_hull_meV_per_atom": 90, "magnetic_order": "none"}, "notes_on_the_results": {"notes": ["The plasma frequency is 5.98 eV along b, 4.60 at 8° from a and 3.91 at 8° from the normal to the ab plane, with a root mean square of 4.91. On their own k-mesh, these sums have 0.26 states per eV and atom at the Fermi level.", "The resistivity times λ is 11.5 × 10⁻¹⁶ Ω m² along b, 17.5 at 8° from a and 24.7 at 8° from the normal to the ab plane, with a harmonic mean of 16.3."]}, "run_times": {"this_property": ["r²SCAN single point with band energies, 3 runs (7 atoms, 400 k-points): from 10 s (bands at 514 k-points) to 14 s (bands at 320 k-points) on 16 vCPUs (Intel Xeon), summing to 38 s.", "BoltzTraP2, band interpolation and Boltzmann transport, 2 runs (7 atoms, 4 bands): 7 s (205 irreducible k-points) and 7 s (514 irreducible k-points) on 4 vCPUs (AMD EPYC).", "Together these used 11 vCPU-minutes."]}}